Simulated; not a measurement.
{"formula": "Ba5V3O12Cl", "space_group": "P6_3/m", "property": "band gap", "method": {"name": "HSE06, without phonons or spin–orbit coupling, but for the values that name the coupling", "program": "dft"}, "notes": ["HSE06's band edges were sought on its k-mesh, at points where the ground state's bands lie at or near their edges, and where its own levels pointed to a narrower gap. So a place that symmetry doesn't fix is usually taken from those bands, and is only rough.", "Coordinates of k are in the reciprocal axes of the conventional cell."], "values": {"band_gap_eV": 5.63, "gap_type": "indirect", "valence_top_at": "Γ", "conduction_bottom_at": "near k = (0.5, 0, 0.41)", "least_direct_gap_eV": 5.66, "least_direct_gap_at": "Γ", "band_gap_with_spin_orbit_eV": 5.62}, "structure": {"cell": {"a": 10.58, "c": 7.756}, "sites": [["Ba", "4f", "1/3", "2/3", 0.0013], ["Ba", "6h", 0.0101, 0.257, 0.25], ["V", "6h", 0.4058, 0.3706, 0.25], ["O", "6h", 0.1518, 0.6722, 0.25], ["O", "6h", 0.5306, 0.1239, 0.25], ["O", "12i", 0.0964, 0.3558, 0.5742], ["Cl", "2b", 0, 0, 0]], "relaxed_in": "r²SCAN", "starting_structure": "a measured one from the Crystallography Open Database"}, "ground_state": {"method": "r²SCAN", "program": "dft", "energy_above_hull_meV_per_atom": 0, "band_gap_eV": 4.4, "magnetic_order": "none"}, "notes_on_the_results": {"notes": ["The gap with spin–orbit coupling is HSE06's, less the 0.01 eV that the coupling takes from the gap in r²SCAN on this structure."], "on_the_method": {"known_error": "In our tests on 35 oxides of early transition metals to which it gave over 4 eV, HSE06's gap was always wider than the measured one, mostly an edge of absorption, by 1.0 eV on average."}}, "run_times": {"this_property": ["HSE06 single point with band energies (42 atoms, 12 k-points, bands at 6 k-points): 82 s on 16 vCPUs (AMD EPYC).", "r²SCAN+SOC single point with band energies (42 atoms, 3×3×3 k-mesh, with a search for the band edges over many further k-points): 46 s on 16 vCPUs (AMD EPYC).", "Together these used 34 vCPU-minutes.", "Of these, the runs added for a study of the band edges with spin–orbit coupling (methods run: r²SCAN+SOC) used 12 vCPU-minutes.", "A calculation may also rest on runs that weren't added for it."]}}